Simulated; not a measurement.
{"formula": "Rb2KCeCl6", "space_group": "P2_1/c", "property": "magnetic ground state among collinear orders", "method": {"name": "r²SCAN+U (U = 1 eV on Ce)", "program": "dft", "known_error": "On oxides and halides of Ce and uranium we have tested it on only two measured magnets, which are too few to give its error."}, "notes": ["The moments are spins alone, and a site's is that within a sphere whose radius is about 0.4 of its atom's shortest bond.", "This is the lowest state found from seven collinear starts.", "The electrons with a U may settle in several states, and this is the lowest that a search found in this cell. The moment on Ce is the spin alone, without the orbital moment, which opposes the spin and is usually larger.", "In our tests on UO₂, CeO₂ and CeF₃, the gap in r²SCAN+U was about 1 to 3 eV too narrow (against the measured gaps in Chen and Kaltsoyannis, J. Phys. Chem. C 126, 11426, 2022; Lukens et al., Chemical Science, 2023; and Itoh et al., Journal of Luminescence, 2009)."], "caution": "Some of these results are doubtful; see the notes after them.", "structure": {"cell": {"a": 7.662, "b": 8.156, "c": 13.286, "beta": 124.03}, "sites": [["Rb", "4e", 0.2191, 0.073, 0.7464], ["K", "2a", 0, 0, 0], ["Ce", "2d", 0.5, 0, 0.5], ["Cl", "4e", 0.1551, 0.1842, 0.4467], ["Cl", "4e", 0.2566, 0.7179, 0.4346], ["Cl", "4e", 0.3803, 0.0451, 0.2635]], "relaxed_in": "r²SCAN+U (U = 1 eV on Ce)", "starting_structure": "a calculated one from the Alexandria database"}, "values": {"magnetic_order": "ferromagnetic", "kind_of_order_is_decided_in_this_method": false, "net_moment_μB_per_formula_unit": 1.0, "magnetisation_T": 0.034, "site_moments_μB": {"Ce": 0.99}}, "ground_state": {"method": "r²SCAN+U", "program": "dft", "energy_above_hull_meV_per_atom": 19}, "notes_on_the_results": {"notes": ["The magnetic order is undecided, since the lowest states are too close to rank with confidence. One of them has opposed spins and no net moment, and the values are for another. The spins lie 7.7 Å or more apart and hardly couple, so they would be paramagnetic at all but the lowest temperatures."]}}